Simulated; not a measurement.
{"formula": "BaSr2As2", "space_group": "P-3m1", "property": "point defect", "of": {"defect": "Ho on Sr's site"}, "method": {"name": "HSE06 supercell at one k-point, with the atoms held where r²SCAN+rVV10 left them after a search in PBEsol, and corrected for its size, with the 4f electrons of Ho held in the core, as many as Ho³⁺ has", "program": "VASP 6.6.1, with our DFT code for the band gap and the permittivities, and pydefect 0.10.1 for the correction", "known_error": "This sort of defect wasn't checked systematically, but donors' levels deeper than 0.1 eV were 0.3 eV from measured ones on average, and anion vacancies' 0.5 eV; any level at which the 4f shell of Ho gains or loses an electron is missing, and so is any charge that needs one."}, "notes": ["Charges from +1 to −1 were calculated, in a supercell of 50 atoms whose images lie 11.9 Å apart. There, at one mean-value k-point, away from Γ, VASP relaxed ten defect structures with PBEsol, and then, with r²SCAN+rVV10, the best at each charge that the defect held. A relaxation stops, often at its first step in the second functional, once it is predicted to gain under 4 meV more in the first or 8 meV in the second, and that gain is counted. One that runs out of steps may have up to 50 meV left. The size correction (after Kumagai and Oba) uses a static permittivity of 13.6 to 15.8 by axis.", "Only the nearest neighbours are listed, so longer bonds may be left out.", "A shallow level's depth isn't the hybrid's own, since the model takes its mass and permittivity from the study in r²SCAN.", "The remaining notes are on the crystal's structure and ground state.", "The gap in r²SCAN+rVV10 is typically 20 to 30% too narrow, by our tests."], "caution": "Some of these results are doubtful; see the notes after them.", "values": {"host_band_gap_eV": 2.02, "stable_charges": [1, 0], "transition_levels": [{"charges": "+1/0", "above_valence_band_eV": 1.98, "below_conduction_band_eV": 0.04, "kind": "shallow donor"}]}, "structure": {"cell": {"a": 5.116, "c": 7.905}, "sites": [["Ba", "1a", 0, 0, 0], ["Sr", "2d", "1/3", "2/3", 0.3496], ["As", "2d", "1/3", "2/3", 0.7591]], "relaxed_in": "r²SCAN+rVV10", "starting_structure": "a calculated one from the Alexandria database"}, "ground_state": {"method": "r²SCAN+rVV10", "program": "our DFT code", "energy_above_hull_meV_per_atom": 2, "magnetic_order": "none"}, "notes_on_the_results": {"notes": ["VASP then ran HSE06 on two of the defect's structures and on the perfect cell, with the atoms held. Those are the states that were stable in r²SCAN or might become so, and the hybrid hasn't tested any other charge. The valence-band top is the perfect cell's highest level, moved by r²SCAN's step from its k-point to the true top, and the gap of 2.0 eV is HSE06's by our DFT code.", "As the Fermi level rises through the gap, the defect's charge goes from +1 to 0. (+1/0) is shallow: no deeper state of its electron was found, and a hydrogen-like model with a calculated band mass of 0.67 free-electron masses binds it by roughly 0.044 eV. No negative state was found to be stable in the gap.", "Counting from the valence-band top, the study from r²SCAN+rVV10's energies, in the same gap, has (+1/0) shallow, about 0.044 eV from the conduction-band bottom by a hydrogen-like model.", "At a charge of +1, it has 4 As at 2.82 to 2.87 Å, where Sr had 4 As at 3.08 to 3.24 Å.", "In HSE06 some of the charge is in a band at a charge of 0, so that state is left out.", "The 4f electrons of Ho are held in the core, so any band edge, level or trapping that they would bring is left out. At a charge of −1 the extra electrons spread widely from each of the search's usual starting structures that settled in PBEsol, whose conduction band lies too low. So four distorted starting structures were relaxed again at a k-point where that band lies 0.20 eV higher. None gave a settled structure with those electrons localised in the gap. A DX centre isn't ruled out.", "These further numbers aren't settled. A state at a charge of 0 isn't counted, since some of the charge is in a band. If it is counted, then by HSE06's own states, at +1 and 0, (+1/0) lies 0.07 eV below the conduction-band bottom. The energy of so spread an electron depends on the cell. At its one k-point, the perfect crystal's lowest empty level lies 0.20 eV above the conduction-band bottom, and the electron gains up to 0.07 eV by exchange with itself."]}, "run_times": {"this_property": ["Our DFT code, r²SCAN single point, 2 runs (5 atoms): 7 s (75 k-points) and 9 s (288 k-points) on 4 vCPUs (AMD EPYC).", "Our DFT code, r²SCAN single point with band energies, 4 runs (5 atoms, 75 k-points): from 8 s (bands at 21 k-points) to 12 s (bands at 61 k-points) on 4 vCPUs (AMD EPYC), summing to 38 s.", "Our DFT code, HSE06 single point with band energies (5 atoms, 75 k-points, bands at 3 k-points): 32 s on 16 vCPUs (AMD EPYC).", "Our DFT code, r²SCAN single point with band energies (5 atoms, 144 k-points, bands at 4 k-points): 6 s on 4 vCPUs (AMD EPYC).", "Our DFT code, r²SCAN DFPT Γ-point phonons, permittivity and Born charges with their ground state (5 atoms, 108 k-points, further k-points of its own for the field's response): 24 s on 16 vCPUs (AMD EPYC).", "pydefect, finite-size charge corrections, 10 runs: 2 to 4 s each on 4 vCPUs, summing to 27 s.", "Its runs, timed or not, include those on the perfect crystal, and the semilocal search for the defect's structures."]}}